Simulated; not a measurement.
{"formula": "(HCl)2(Cl2)", "space_group": "Cm", "property": "refractive index and optical absorption", "method": {"name": "r²SCAN+rVV10 by independent particles, moved to HSE06's gap, without excitons, local fields, phonons or spin–orbit coupling", "program": "dft", "known_error": "In our tests on three crystals of molecules or rare-gas atoms the refractive index was 6 to 9% too high, partly because their relaxed cells are denser than the measured ones."}, "notes": ["Local fields, which are strong in a molecule or a molecular ion, would lower the index most along its bonds, and can halve the birefringence.", "The onsets rest on HSE06's gap, which is too narrow in such crystals, and leave out excitons, which lower a real edge and so take back much of that error, or reverse it. In our two tests, that gap lay 0.3 and 0.4 eV above the measured edge of absorption.", "Coordinates of k are in the reciprocal axes of the conventional cell.", "The remaining notes are on the crystal's structure and ground state.", "In a crystal of molecules, the gap in r²SCAN+rVV10 was typically 35 to 45% narrower than by G₀W₀ in our tests."], "values": {"refractive_index_at_long_wavelengths": 1.66, "electronic_permittivity": 2.74, "refractive_index_at_589_nm": 1.68, "refractive_index_at_589_nm_by_polarisation": {"along b": 1.54, "at 24° from a": 1.57, "at 37° from c": 1.92}, "birefringence_at_long_wavelengths": 0.345, "birefringence_at_589_nm": 0.381, "abbe_number": 33, "onset_of_direct_absorption_at_1_per_μm_eV": 4.61, "onset_above_band_gap_eV": 0.43, "onset_of_direct_absorption_at_10_per_μm_eV": 5.33, "direct_absorption_at_589_nm_per_μm": 0, "efficiency_of_an_ideal_solar_cell_0.5_μm_thick_by_direct_absorption_percent": 0.0}, "structure": {"cell": {"a": 6.437, "b": 3.859, "c": 10.673, "beta": 103}, "sites": [["H", "2a", 0, 0, 0], ["H", "2a", 0.1276, 0, 0.5788], ["Cl", "2a", 0.1354, 0, 0.9275], ["Cl", "2a", 0.3242, 0, 0.6402], ["Cl", "2a", 0.4338, 0, 0.1847], ["Cl", "2a", 0.6242, 0, 0.3621]], "relaxed_in": "r²SCAN+rVV10", "starting_structure": "a calculated one from the Alexandria database"}, "ground_state": {"method": "r²SCAN+rVV10", "program": "dft", "energy_above_hull_meV_per_atom": 29, "magnetic_order": "none"}, "notes_on_the_results": {"notes": ["Every transition is moved up by 1.27 eV, which makes the least direct gap 4.28 eV, as in HSE06. The band gap in HSE06 is 4.18 eV, and without phonons nothing is absorbed between the two.", "The transition across r²SCAN+rVV10's least direct gap, at the zone-boundary point k = (1, 0, −0.5), is forbidden or nearly so: its Kane energy 2|p|²/m is under 0.01 eV. The first transition at that point whose mean Kane energy is 1 eV or more lies 1.40 eV higher.", "Direct absorption that is under 1 per μm, but can still matter in a thick piece, begins at the least direct gap of 4.28 eV.", "Some polarisation reaches 1 per μm at 4.58 eV, and at 4.71 eV all of them do, a spread of 0.13 eV. The first polarisation lies along c and the last along b, 90° apart.", "Up to 11 eV, the mean ε₂, smoothed by 0.1 eV, has peaks of 4.1 at 5.7 eV, 1.1 at 8.4 eV and 4.9 at 9.5 eV."]}, "run_times": {"this_property": ["HSE06 single point with band energies (6 atoms, 72 k-points, bands at 1 k-point): 10 s on 16 vCPUs (Intel Xeon).", "r²SCAN+rVV10 single point with independent-particle optics (6 atoms, 120 k-points, 41 bands, k·p interpolation between the k-points): 16 s on 4 vCPUs (AMD EPYC).", "r²SCAN+rVV10 single point with independent-particle optics (6 atoms, 120 k-points, 1 k-point for the optics, 12 empty bands): 13 s on 4 vCPUs (AMD EPYC).", "Together these used 4.6 vCPU-minutes."]}}